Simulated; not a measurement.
{"formula": "Y3Co5B2", "space_group": "P4/mbm", "property": "magnetic ground state among collinear orders", "method": {"name": "r²SCAN", "program": "dft", "known_error": "On metals of V to Ni other than oxides and halides in our tests, it told rightly whether a magnet has a net moment or is an antiferromagnet in 82 of 96, made strong magnets' net moments 14% too large on average, and gave moments to 13 of 22 that have no magnetic order. Its competing phases and elements may have used any of our builds. Put on one zero, their energies agreed within 0.13 meV per atom in nine of ten, but about one magnetic run in fifty ended in another state."}, "notes": ["The moments are spins alone, and a site's is that within a sphere whose radius is about 0.4 of its atom's shortest bond.", "A label such as Y1 counts that element's sites, in the structure's order.", "r²SCAN puts the magnetic metals Cr, Fe and Co too low in energy beside many of their compounds, so one that has been made can seem unstable, most of all where that element is among its competing phases.", "Plain r²SCAN's moments in the antiferromagnetic metals that we tested were about right where the measured ones are large, but 1 to 2 μB too high where those are about 2 μB or less. Plain r²SCAN also gives moments, small or large, to many metals that have no magnetic order."], "caution": "Some of these results are doubtful; see the notes after them.", "values": {"magnetic_order": "antiferromagnetic", "kind_of_order_is_decided_in_this_method": false, "net_moment_μB_per_formula_unit": 0.0, "site_moments_μB": {"Y1": [0.14, -0.14], "Co1": [0.79, -0.79], "Co2": [1.0, -1.0, 0.94, -0.94]}, "list_of_orders": [{"order": "the ground state's order (spins opposed in all of the Co2–Co2 pairs at 2.47 Å, half of the Co1–Co2 pairs at 2.51 Å, none of the Co2–Co2 pairs at 3.37 Å and all of the Co1–Co1 pairs at 6.65 Å)", "energy_meV_per_magnetic_atom": -14.2}, {"order": "spins opposed in all of the Co2–Co2 pairs at 2.47 Å, half of the Co1–Co2 pairs at 2.51 Å, none of the Co2–Co2 pairs at 3.37 Å and none of the Co1–Co1 pairs at 6.65 Å", "energy_meV_per_magnetic_atom": -13.7}, {"order": "spins opposed in all of the Co2–Co2 pairs at 2.47 Å, half of the Co1–Co2 pairs at 2.51 Å, half of the Co2–Co2 pairs at 3.37 Å and all of the Co1–Co1 pairs at 6.65 Å", "energy_meV_per_magnetic_atom": -9.7}, {"order": "spins opposed in none of the Co2–Co2 pairs at 2.47 Å, all of the Co1–Co2 pairs at 2.51 Å, none of the Co2–Co2 pairs at 3.37 Å and none of the Co1–Co1 pairs at 6.65 Å", "energy_meV_per_magnetic_atom": 0}]}, "structure": {"cell": {"a": 9.439, "c": 3.138}, "sites": [["Y", "2a", 0, 0, 0], ["Y", "4g", 0.1756, 0.6756, 0], ["Co", "2c", 0, 0.5, 0.5], ["Co", "8j", 0.0706, 0.2434, 0.5], ["B", "4g", 0.3852, 0.8852, 0]], "relaxed_in": "r²SCAN", "starting_structure": "a guess, made by putting other elements into a known structure and scaling its cell"}, "ground_state": {"method": "r²SCAN", "program": "dft", "energy_above_hull_meV_per_atom": 134}, "notes_on_the_results": {"notes": ["By their coarse meshes of k-points, the list's energies can be several meV off.", "The magnetic order is undecided, since the lowest states are too close to rank with confidence. One of them has a net moment of 0.3 μB per formula unit, and the values are for another. Spins are opposed in all of the Co2–Co2 pairs at 2.48 Å and in half of the Co1–Co2 pairs at 2.51 Å.", "This is the lowest state found from 78 collinear starts. The list's distances and energies, per Co, are from rougher runs with fewer k-points, on the structure relaxed from parallel spins. With the two compared states relaxed and with the full k-points, this state lies 17.1 meV per Co below the state that parallel spins led to. Some spins of a parallel start turned over by themselves, so there is no relaxed parallel state to compare with. The list leaves out further states, from −9.6 up.", "In its magnetic order, a distortion strains the crystal by up to 0.3% and shifts atoms by up to 0.03 Å, which is averaged out in the structure that is given."]}}